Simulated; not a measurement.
{"material": "amorphous As₂₃Se₇₇", "nominal_atomic_percent": {"As": 23.0, "Se": 77.0}, "how_its_cells_were_made": "A learned potential (a NEP) cooled 6 melts of about 100 atoms (starting temperature 1200 K) at 0.7 K/ps, under 0.3 GPa, and another, PET-MAD, annealed them. VASP, in r²SCAN+rVV10 without spin, then relaxed each glass's atoms and volume at 0 K. The melts were cooled under a load, which was chosen to bring six trial glasses near their measured densities. So fast a quench leaves more disorder than a real glass has, and the composition may really crystallise or unmix.", "cell": "Number 5 of 6. One cell's values scatter about the glass's.", "atoms_in_the_cell": {"As": 22, "Se": 75}, "structure": {"method": "A learned potential's quench, last relaxed in r²SCAN+rVV10 by our DFT code.", "cubic_cell_side_angstrom": 14.26, "positions_angstrom": {"As": [[0.1, 3.51, 7.36], [10.97, 12.87, 1.74], [5.94, 7.23, 1.26], [9.2, 6.02, 2.68], [2.24, 10.8, 7.92], [12.8, 7.49, 2.86], [13.17, 0.64, 6.4], [5.5, 11.49, 1.78], [11.16, 12.69, 8.13], [0.87, 12.28, 10.72], [9.7, 0.96, 10.4], [5.6, 14.21, 6.8], [12.23, 1.68, 0.71], [0.99, 2.48, 13.11], [4.15, 4.63, 13.57], [0.98, 1.44, 2.39], [13.82, 1.16, 10.0], [9.06, 7.81, 11.51], [10.18, 9.77, 0.29], [1.96, 7.58, 13.87], [3.52, 13.62, 3.71], [12.68, 12.2, 4.84]], "Se": [[9.62, 4.96, 4.81], [3.99, 7.8, 2.63], [4.93, 12.95, 12.7], [8.69, 3.0, 9.56], [2.92, 2.98, 8.95], [11.14, 0.32, 3.24], [1.87, 5.65, 2.0], [12.86, 2.59, 12.73], [3.41, 4.74, 10.44], [1.18, 0.51, 0.18], [8.09, 10.33, 7.58], [3.27, 4.05, 6.86], [6.35, 13.69, 2.28], [3.18, 8.73, 8.84], [7.7, 10.81, 4.03], [7.92, 0.02, 11.78], [5.06, 14.25, 9.14], [5.84, 4.82, 1.05], [12.07, 4.16, 7.8], [13.08, 5.95, 11.84], [10.25, 4.43, 10.63], [0.17, 10.61, 9.11], [7.93, 13.14, 4.04], [8.83, 2.79, 4.4], [12.29, 7.11, 8.3], [7.16, 7.15, 3.36], [7.26, 1.72, 13.22], [6.49, 2.8, 4.63], [10.52, 11.87, 5.94], [13.32, 10.07, 5.89], [1.39, 9.92, 5.77], [10.7, 10.54, 9.25], [8.18, 8.78, 13.56], [5.99, 2.37, 6.89], [3.26, 2.32, 2.58], [13.15, 8.18, 0.55], [8.5, 1.52, 0.94], [9.27, 8.45, 6.67], [3.94, 11.24, 3.63], [1.15, 13.47, 3.37], [11.7, 13.82, 13.96], [11.46, 1.8, 7.62], [13.0, 13.37, 11.0], [12.21, 11.05, 2.72], [14.18, 4.64, 1.12], [6.79, 8.03, 10.66], [1.7, 1.21, 11.17], [14.06, 2.48, 5.18], [8.94, 11.76, 0.94], [5.91, 12.07, 9.66], [4.32, 11.18, 11.08], [6.39, 10.35, 5.94], [6.64, 6.21, 9.14], [12.55, 5.09, 2.75], [2.56, 4.22, 3.75], [11.67, 6.76, 13.53], [1.62, 9.06, 11.96], [9.88, 6.95, 8.37], [11.49, 10.64, 12.71], [9.79, 11.37, 11.22], [3.88, 7.52, 6.97], [3.32, 14.02, 6.07], [10.48, 7.97, 3.32], [2.81, 9.24, 1.19], [10.22, 3.06, 0.58], [9.02, 13.75, 8.58], [13.35, 7.76, 10.32], [3.81, 12.63, 0.42], [0.67, 0.22, 8.08], [0.68, 11.05, 12.83], [1.32, 5.5, 6.88], [9.03, 5.49, 12.36], [5.4, 4.07, 11.56], [4.08, 6.96, 12.88], [6.23, 7.31, 7.12]]}}, "density": {"method": "The volume that VASP's r²SCAN+rVV10 gave after the learned potential's quench.", "known_error": "It was about 4% under the measured density in 32 chalcogenide glasses and films.", "g_per_cm3": 4.34}, "thermal_conductivity": {"method": "Calculated by the harmonic theory of Allen and Feldman, in r²SCAN+rVV10 without spin, by our plane-wave PAW DFT code. That relaxed the cell's atoms again at its volume, to 0.003 eV/Å, and found its force constants by perturbation theory, at 300 eV and Γ. They were interpolated to 4×4×4 wavevectors, with the long-ranged forces of the Born charges. A mode's diffusivity sums its couplings to the others by the heat flux, and we gave that sum's delta function a Gaussian's standard deviation of 0.37 meV, which is four spacings of the lower half of the modes. The modes have Bose–Einstein statistics, and the structure is frozen at every temperature. Anharmonicity, the long free paths of sound waves, any electrons' heat and a film's interfaces are left out.", "known_error": "It usually reads low, and it failed its check on changes. For about 35 chalcogenide glasses and films at room temperature, it gave a median of about 0.75 of the measured value, and 0.6 to 1.15 for eight in ten. Most bulk selenides read about 0.7, as did Ge₂Sb₂Te₅, the best-measured film, while one laboratory's films and two Te-rich glasses mostly read high. It followed the changes among bulk Ge–Ga–Se glasses, but among like tellurides it did worse than assuming none. Other temperatures are unchecked, and many such glasses soften or crystallise below 600 K.", "cautions": ["Some of these results are doubtful; see the notes after them."], "at_300_k_w_per_m_k": 0.158, "along_x_y_and_z_at_300_k_w_per_m_k": [0.15, 0.145, 0.179], "by_temperature_w_per_m_k": {"100 K": 0.141, "150 K": 0.151, "200 K": 0.155, "250 K": 0.157, "300 K": 0.158, "400 K": 0.159, "500 K": 0.159, "600 K": 0.16}, "notes_on_the_results": {"cautions": ["In this cell, some interpolated modes away from Γ are imaginary, and are left out."]}}, "dielectric_response": {"method": "Perturbation theory in r²SCAN+rVV10 by our DFT code, on one shifted k-point, with the ions' part from the harmonic modes at Γ. One soft mode can dominate that part in a cell.", "known_error": "These weren't checked against measurements, and defect levels in a quenched cell's gap can inflate them. In 99 chalcogenide cells the electronic constant was a median 6% above that of a method in VASP, and the static one 9%.", "electronic_dielectric_constant": 8.02, "static_dielectric_constant": 11.6, "mean_born_charges_e": {"As": 1.74, "Se": -0.51}}, "run_times": ["r²SCAN+rVV10 relaxation, perturbation theory with a field and Allen–Feldman sums in our DFT code (97 atoms): 673 s on 16 vCPUs (AMD EPYC)."]}